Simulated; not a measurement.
{"formula": "ScAl3", "space_group": "Pm-3m", "property": "dilute substitutional solute", "of": {"solute": "P"}, "method": {"name": "r²SCAN supercell, relaxed in a fixed cell and corrected for its strain", "program": "dft", "known_error": "In pure non-magnetic metals, plain r²SCAN missed 22 measured heats of solution by 0.13 eV on average and up to 0.5, 32 changes of volume by 0.6 Å³ and up to 3.8, with transition metals' the worst, and 18 bindings with a vacancy by 0.07 eV and up to 0.2, and all three heats at saturation were 0.3 to 0.7 eV too high; no compound was checked."}, "notes": ["One atom of P took the place of one of Al or Sc in a supercell of 48 atoms that repeats every 10.0 Å, and the atoms were relaxed in the fixed cell. Each of two unlike sites was calculated.", "No site between the atoms was calculated. Each relaxation kept its starting symmetry, so a lower form with less would have been missed. Zero-point motion and the entropy of vibrations are left out."], "caution": "The crystal's structure or ground state is in some doubt; see the notes after the results.", "values": {"replaces": "Al", "heat_of_solution_from_its_element_eV": 0.06, "chemical_potential_of_the_replaced_atom_for_that_heat_from_its_element_eV": -0.33, "heat_of_solution_at_saturation_eV": 1.87, "change_of_volume_Å3_per_solute_atom": -3.0, "strongest_binding_with_a_neighbouring_vacancy_that_is_not_rare_at_that_chemical_potential_eV": 0.45, "that_vacancy_is_of": "Al"}, "structure": {"cell": {"a": 4.086}, "sites": [["Sc", "1a", 0, 0, 0], ["Al", "3c", 0, 0.5, 0.5]], "relaxed_in": "r²SCAN", "starting_structure": "a calculated one from the Materials Project"}, "ground_state": {"method": "r²SCAN", "program": "dft", "energy_above_hull_meV_per_atom": 0, "magnetic_order": "none"}, "notes_on_the_results": {"notes": ["Its heat of solution on Al is 0.06 eV, counted from black P (space group Cmce; measured enthalpies usually start from red P or else from white P, which lies higher). That is for the growth of the host that favours the solute most, with a chemical potential, counted from the element at 0 K, of −0.33 eV for Al, in equilibrium with solid ScAl₂ from the Materials Project. It would be 1.72 eV on Sc, in the growth that favours each. So those differences aren't site preferences. In a growth in which the host is poorest in Al, the P prefers the site of Al to that of Sc by 2.66 eV. In a growth in which the host is poorest in Sc, the P prefers the site of Al to that of Sc by 1.33 eV. At saturation the heat on Al is 1.87 eV, with chemical potentials, counted from the elements at 0 K, of −1.48 eV for P and −0.01 eV for Al, in equilibrium with solid AlP from the Materials Project and solid ScP from the Materials Project. The higher that is, the less dissolves.", "Relaxing moves the nearest atoms: 4 Sc by 0.12 Å inwards on average; 8 Al by 0.06 Å outwards on average. By the cell's stress and the host's bulk modulus, each atom of P would shrink the crystal by 3.0 Å³, or 17% of a mean atom's volume. No moment was put on the solute.", "Its binding energy with a vacancy of Al at 2.89 Å is 0.45 eV, so they attract. There the P, which is on Al, moves 0.03 Å towards the empty site. With other neighbours it is 0.13 eV for Sc at 2.89 Å. Each is counted from the solute and the vacancy in cells of their own, with every cell corrected for its strain. A lone vacancy takes 1.19 eV on Al and 1.53 eV on Sc, in the growth for which the heat of solution is given. A kind that takes over 0.3 eV more than the cheapest is rare, and its binding doesn't count.", "The remaining notes are on the crystal's structure and ground state.", "Learned potentials relaxed some other structures of this formula and put them higher, and DFT didn't calculate them, so one may still be lower."]}, "run_times": {"this_property": ["Choice of a supercell: 2 s on 16 vCPUs (Intel Xeon).", "r²SCAN single point, 3 runs (4 atoms, 2,304 k-points): 13 to 18 s each on 4 vCPUs (AMD EPYC), summing to 48 s.", "r²SCAN single point, 12 runs: from 25 s (47 atoms, 3×3×3 k-mesh, spin-polarised) to 2.4 min (47 atoms, 192 k-points) on 16 vCPUs (AMD EPYC), summing to 12 min.", "r²SCAN relaxation in a fixed cell, 12 runs (3×3×3 k-mesh): from 12 s (48 atoms, 4 steps) to 49 s (47 atoms, 5 steps) on 16 vCPUs (AMD EPYC), summing to 5.0 min.", "Together these used 4.7 vCPU-hours.", "Its runs, timed or not, include those on the perfect crystal, but not any shared ones behind its elements' energies and its competing phases."]}}